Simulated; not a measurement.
{"material": "amorphous Mg₀.₈Ba₀.₂O₁ on Ge", "family": "amorphous insulators on silicon, germanium and other cubic channels", "design": {"channel": "Ge", "host": "Mg", "guest": "Ba", "share": 0.2, "nitrogen": 0}, "what": "one cell of amorphous Mg₀.₈Ba₀.₂O₁", "formula": "Ba12Mg48O60", "method": "Quenched from the melt with the learned potential PET-MAD, which also gave the vibrations, and relaxed with its cell in r²SCAN (our DFT code). The gap with vibrations is from one snapshot, so its difference from the gap at rest is noisy. A gap is at Γ. It passes over one filled level for every 20 anions, and up to as many empty ones that are spread over fewer than ten atoms. The optical permittivity is from r²SCAN in VASP.", "check_against_measurements": {"summary": "This method failed its check, against internal photoemission from one group on 12 channels and photoemission from seven groups on silicon. Between channels, a change in the insulator's conduction edge over the channel's valence edge was 0.68 eV off (root mean square), where 0.5 was allowed and predicting no change gives 0.70. A change of insulator was 0.69 eV off for electrons, against 0.64, and 0.87 for holes, against 0.92. Without silica, both were about twice as far off as predicting no change. Against internal photoemission, the conduction edges of insulators other than silica lay 0.5 eV too low on silicon, on average, and 0.5 eV too high on germanium. Barriers for holes were 0.7 eV too high on average, and Al₂O₃'s and HfO₂'s on silicon 0.9 to 2.3 eV too high. Nine of the alloy channels weren't compared, SiGe among them. The channel's gap, which the barrier for electrons subtracts, is unchecked, as are the density, the permittivity and the bonds.", "properties": {}}, "caveats": ["By our own rule, a cell is partly crystallised if its cations' strongest Bragg peak is over half a perfect crystal's. Glassy ones have 0.15 to 0.4 of it, and some lie between.", "The hybrid's gaps of these glasses can miss those of real films by about 2 eV either way. Silica's is 9.9 eV against a measured 8.9 (Afanas'ev and Stesmans, 2000)."], "quench_ps": 13.8, "partly_crystallised": false, "density_g_cm3": 3.614, "optical_permittivity_zz": 3.056, "gap_ev": {"r2scan": 3.244, "hse06": 4.17, "dielectric_dependent_pbe0": 5.586, "dielectric_dependent_pbe0_with_vibrations": 5.312}, "cations": {"Ba": {"anions_around": 5.917, "median_bond_angstrom": 2.715}, "Mg": {"anions_around": 4.125, "median_bond_angstrom": 1.99}}, "largest_force_left_ev_angstrom": 0.052, "structure_from_learned_potential": {"lattice_angstrom": [[12.016, 0.0, 0.0], [0.0, 12.016, 0.0], [0.0, 0.0, 12.016]], "sites_fractional": [["O", 0.9299, 0.1348, 0.4012], ["O", 0.0441, 0.6309, 0.1462], ["O", 0.2302, 0.7756, 0.2651], ["O", 0.8289, 0.9095, 0.5785], ["O", 0.562, 0.432, 0.5774], ["O", 0.5008, 0.8155, 0.9638], ["O", 0.3278, 0.5295, 0.1544], ["Mg", 0.2088, 0.3024, 0.8766], ["Mg", 0.4883, 0.5208, 0.2018], ["Mg", 0.2142, 0.0515, 0.0348], ["O", 0.03, 0.4528, 0.5342], ["O", 0.7307, 0.2838, 0.2431], ["O", 0.1842, 0.9554, 0.899], ["O", 0.7829, 0.1311, 0.734], ["Mg", 0.3135, 0.7328, 0.6039], ["O", 0.474, 0.5969, 0.8822], ["Mg", 0.2, 0.9299, 0.2259], ["Mg", 0.5012, 0.9663, 0.4187], ["Mg", 0.9423, 0.747, 0.1936], ["Mg", 0.0292, 0.9997, 0.8599], ["O", 0.7949, 0.4785, 0.4094], ["Mg", 0.2776, 0.8315, 0.4094], ["Mg", 0.8732, 0.003, 0.6986], ["Ba", 0.8445, 0.3474, 0.8587], ["Mg", 0.1585, 0.5392, 0.4949], ["Mg", 0.6706, 0.119, 0.6111], ["Mg", 0.4049, 0.1536, 0.6748], ["Mg", 0.8884, 0.7923, 0.9331], ["O", 0.4528, 0.0191, 0.7894], ["Ba", 0.0667, 0.5363, 0.9604], ["Ba", 0.4129, 0.4393, 0.7559], ["Mg", 0.6748, 0.8512, 0.5918], ["Mg", 0.8045, 0.0747, 0.8983], ["O", 0.7499, 0.7009, 0.9642], ["Mg", 0.395, 0.2441, 0.3501], ["Mg", 0.4474, 0.5243, 0.5049], ["Ba", 0.9838, 0.7511, 0.6525], ["O", 0.798, 0.0427, 0.2075], ["O", 0.6521, 0.7443, 0.4651], ["O", 0.5288, 0.3351, 0.35], ["Mg", 0.6908, 0.3617, 0.3851], ["O", 0.6675, 0.0054, 0.9601], ["Ba", 0.1094, 0.1988, 0.2818], ["O", 0.9581, 0.0968, 0.9699], ["O", 0.5304, 0.8809, 0.2839], ["Ba", 0.9658, 0.4737, 0.2748], ["Mg", 0.6519, 0.3465, 0.6896], ["O", 0.2833, 0.4333, 0.94], ["O", 0.9798, 0.3039, 0.141], ["Mg", 0.1705, 0.1269, 0.6683], ["Mg", 0.3654, 0.8253, 0.0485], ["O", 0.0983, 0.0301, 0.1533], ["Ba", 0.0347, 0.9804, 0.4801], ["Ba", 0.6781, 0.8514, 0.1155], ["O", 0.383, 0.2231, 0.5171], ["O", 0.7491, 0.2135, 0.9962], ["O", 0.6998, 0.2192, 0.4786], ["Mg", 0.7542, 0.6, 0.1028], ["Mg", 0.2973, 0.4789, 0.3195], ["O", 0.3007, 0.0254, 0.6328], ["Mg", 0.8761, 0.4949, 0.5511], ["Mg", 0.5124, 0.7411, 0.3819], ["Mg", 0.4501, 0.018, 0.2076], ["O", 0.9816, 0.8053, 0.3448], ["O", 0.411, 0.082, 0.3517], ["O", 0.8365, 0.6484, 0.5671], ["Mg", 0.7644, 0.6373, 0.4072], ["Mg", 0.587, 0.6782, 0.9613], ["Ba", 0.6627, 0.6009, 0.6777], ["Mg", 0.5712, 0.2767, 0.2016], ["O", 0.289, 0.3228, 0.2598], ["O", 0.1816, 0.7182, 0.5091], ["O", 0.1547, 0.184, 0.5162], ["Mg", 0.9411, 0.0081, 0.113], ["Mg", 0.3559, 0.5686, 0.9938], ["O", 0.5894, 0.5904, 0.0966], ["O", 0.2985, 0.7966, 0.7568], ["Ba", 0.5384, 0.1907, 0.9204], ["O", 0.3253, 0.9627, 0.1182], ["Mg", 0.2999, 0.9579, 0.7858], ["O", 0.4257, 0.6241, 0.641], ["O", 0.6135, 0.3923, 0.8428], ["Mg", 0.5689, 0.9218, 0.8608], ["Mg", 0.2922, 0.0831, 0.473], ["O", 0.4547, 0.588, 0.3529], ["O", 0.0518, 0.3331, 0.8846], ["Mg", 0.6151, 0.4454, 1.0], ["O", 0.2967, 0.4544, 0.4981], ["Mg", 0.6957, 0.1025, 0.0989], ["O", 0.2187, 0.2136, 0.0163], ["O", 0.2115, 0.9745, 0.3822], ["Mg", 0.5364, 0.2802, 0.5138], ["O", 0.5447, 0.1288, 0.1414], ["Mg", 0.2084, 0.6464, 0.1686], ["Mg", 0.1087, 0.7108, 0.3559], ["O", 0.9002, 0.8546, 0.0838], ["O", 0.4971, 0.3731, 0.0927], ["O", 0.4099, 0.837, 0.4989], ["O", 0.0328, 0.051, 0.6996], ["O", 0.8846, 0.9224, 0.8346], ["O", 0.7985, 0.4106, 0.6647], ["Mg", 0.2517, 0.3103, 0.5567], ["Mg", 0.1801, 0.785, 0.8865], ["Mg", 0.443, 0.7209, 0.7839], ["Ba", 0.7925, 0.8929, 0.3673], ["O", 0.2605, 0.7059, 0.0086], ["Ba", 0.9361, 0.2517, 0.5765], ["O", 0.0308, 0.7245, 0.8615], ["O", 0.1555, 0.5576, 0.333], ["Mg", 0.7904, 0.1613, 0.3309], ["O", 0.5535, 0.2182, 0.6741], ["O", 0.5709, 0.8185, 0.7239], ["Mg", 0.3208, 0.357, 0.0966], ["Mg", 0.4638, 0.9255, 0.6413], ["Mg", 0.0454, 0.2298, 0.0125], ["O", 0.2691, 0.2501, 0.7285], ["O", 0.7809, 0.453, 0.0458], ["Mg", 0.8191, 0.3096, 0.1117], ["O", 0.5881, 0.9886, 0.5531], ["O", 0.7988, 0.6759, 0.2435]]}, "structure_after_r2scan": {"lattice_angstrom": [[12.08, -0.11, 0.181], [-0.11, 12.242, -0.117], [0.181, -0.117, 11.732]], "sites_fractional": [["O", 0.9321, 0.1611, 0.3969], ["O", 0.0465, 0.6278, 0.1422], ["O", 0.2368, 0.7743, 0.26], ["O", 0.8262, 0.912, 0.5704], ["O", 0.5641, 0.4309, 0.5759], ["O", 0.5005, 0.8138, 0.9764], ["O", 0.333, 0.5297, 0.1538], ["Mg", 0.2086, 0.3001, 0.8785], ["Mg", 0.4907, 0.5215, 0.2017], ["Mg", 0.2047, 0.0481, 0.0377], ["O", 0.026, 0.4546, 0.5244], ["O", 0.7283, 0.2787, 0.2426], ["O", 0.1755, 0.9526, 0.8989], ["O", 0.7803, 0.1283, 0.7348], ["Mg", 0.3174, 0.728, 0.6051], ["O", 0.4772, 0.5982, 0.882], ["Mg", 0.1955, 0.9266, 0.231], ["Mg", 0.4996, 0.9658, 0.4165], ["Mg", 0.9491, 0.7456, 0.1907], ["Mg", 0.0257, 0.9957, 0.8563], ["O", 0.7913, 0.4811, 0.4054], ["Mg", 0.2804, 0.8294, 0.4115], ["Mg", 0.8699, 0.0027, 0.695], ["Ba", 0.8436, 0.3486, 0.8569], ["Mg", 0.1592, 0.5383, 0.4963], ["Mg", 0.6669, 0.1197, 0.6125], ["Mg", 0.4035, 0.1525, 0.6764], ["Mg", 0.89, 0.791, 0.9294], ["O", 0.4519, 0.0184, 0.795], ["Ba", 0.0667, 0.5353, 0.9516], ["Ba", 0.4181, 0.4348, 0.757], ["Mg", 0.672, 0.853, 0.5914], ["Mg", 0.804, 0.0751, 0.9008], ["O", 0.7499, 0.7002, 0.9583], ["Mg", 0.3967, 0.2399, 0.3468], ["Mg", 0.4494, 0.5208, 0.5061], ["Ba", 0.9828, 0.7633, 0.6458], ["O", 0.7938, 0.0416, 0.2132], ["O", 0.6517, 0.7442, 0.4631], ["O", 0.5281, 0.3347, 0.3517], ["Mg", 0.6888, 0.3628, 0.3874], ["O", 0.6666, 0.0058, 0.9642], ["Ba", 0.1088, 0.2121, 0.2725], ["O", 0.9566, 0.0916, 0.9719], ["O", 0.5249, 0.8777, 0.278], ["Ba", 0.9668, 0.4758, 0.2747], ["Mg", 0.6555, 0.3478, 0.6825], ["O", 0.2835, 0.4306, 0.9419], ["O", 0.9781, 0.311, 0.1346], ["Mg", 0.1699, 0.1247, 0.6698], ["Mg", 0.3625, 0.8177, 0.0668], ["O", 0.0927, 0.0263, 0.167], ["Ba", 0.0248, 0.9963, 0.4626], ["Ba", 0.6799, 0.8546, 0.1122], ["O", 0.384, 0.2212, 0.5176], ["O", 0.7516, 0.2134, 0.9969], ["O", 0.6966, 0.2231, 0.4826], ["Mg", 0.7573, 0.6034, 0.101], ["Mg", 0.3009, 0.4794, 0.3222], ["O", 0.3004, 0.0267, 0.6361], ["Mg", 0.8746, 0.4982, 0.5472], ["Mg", 0.512, 0.7401, 0.3833], ["Mg", 0.4466, 0.0175, 0.2013], ["O", 0.9907, 0.8054, 0.3438], ["O", 0.4101, 0.0785, 0.3511], ["O", 0.8372, 0.6497, 0.5657], ["Mg", 0.7624, 0.6363, 0.4071], ["Mg", 0.5861, 0.6795, 0.9659], ["Ba", 0.6635, 0.6016, 0.6853], ["Mg", 0.5718, 0.2804, 0.1995], ["O", 0.295, 0.3242, 0.2604], ["O", 0.1845, 0.7134, 0.5127], ["O", 0.1575, 0.1835, 0.5152], ["Mg", 0.9398, 0.006, 0.1166], ["Mg", 0.3542, 0.5693, 0.9911], ["O", 0.5945, 0.591, 0.0989], ["O", 0.3052, 0.8001, 0.7589], ["Ba", 0.5464, 0.1916, 0.9169], ["O", 0.3184, 0.9624, 0.1164], ["Mg", 0.2986, 0.9588, 0.7896], ["O", 0.426, 0.6215, 0.6431], ["O", 0.6182, 0.3957, 0.8411], ["Mg", 0.5622, 0.9222, 0.8685], ["Mg", 0.2909, 0.0808, 0.4733], ["O", 0.4544, 0.587, 0.3549], ["O", 0.0514, 0.3286, 0.8738], ["Mg", 0.6189, 0.4497, 0.9999], ["O", 0.2948, 0.4527, 0.5029], ["Mg", 0.6945, 0.1077, 0.107], ["O", 0.2062, 0.207, 0.0151], ["O", 0.2118, 0.9656, 0.3915], ["Mg", 0.5346, 0.2785, 0.5144], ["O", 0.5403, 0.134, 0.1418], ["Mg", 0.2092, 0.6388, 0.1709], ["Mg", 0.1126, 0.7103, 0.3588], ["O", 0.903, 0.8531, 0.085], ["O", 0.5009, 0.3754, 0.0925], ["O", 0.4117, 0.8335, 0.5007], ["O", 0.0303, 0.0486, 0.6942], ["O", 0.8836, 0.9179, 0.8294], ["O", 0.8014, 0.4126, 0.6633], ["Mg", 0.2555, 0.307, 0.5587], ["Mg", 0.1801, 0.7848, 0.8888], ["Mg", 0.4429, 0.7204, 0.7866], ["Ba", 0.7936, 0.8816, 0.36], ["O", 0.2606, 0.7018, 0.0068], ["Ba", 0.944, 0.2584, 0.583], ["O", 0.0326, 0.7221, 0.8566], ["O", 0.1606, 0.5592, 0.3302], ["Mg", 0.788, 0.1649, 0.3361], ["O", 0.5512, 0.2202, 0.678], ["O", 0.5697, 0.8199, 0.7273], ["Mg", 0.3276, 0.3642, 0.0976], ["Mg", 0.4633, 0.9222, 0.6455], ["Mg", 0.0384, 0.2285, 0.0043], ["O", 0.27, 0.2485, 0.7294], ["O", 0.7825, 0.4551, 0.0468], ["Mg", 0.8186, 0.3143, 0.1119], ["O", 0.5871, 0.9878, 0.5523], ["O", 0.8034, 0.6783, 0.2438]]}, "run_times": ["r²SCAN and HSE06 on the channel's crystal in our DFT code (8 atoms): 44 s on 16 vCPUs (Intel Xeon).", "melt, quench and vibrations of the glass with PET-MAD, 6 runs (120 atoms): 1,067 to 2,972 s each on 4 vCPUs (AMD EPYC, Intel Xeon).", "r²SCAN relaxation of the glass in our DFT code, 6 runs (120 atoms): 136 to 436 s each on 16 vCPUs (AMD EPYC, Intel Xeon).", "levels of the glass in our DFT code, once with HSE06 and twice with dielectric-dependent PBE0, 6 runs (120 atoms): 425 to 1,077 s each on 16 vCPUs (AMD EPYC, Intel Xeon).", "melt and quench of the insulator on the channel with PET-MAD, 10 runs (254 atoms): 1,263 to 3,020 s each on 16 vCPUs (AMD EPYC).", "r²SCAN relaxation of the stack in our DFT code, 10 runs (254 atoms): 284 to 1,009 s each on 16 vCPUs (AMD EPYC, Intel Xeon)."]}